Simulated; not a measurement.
{"formula": "Bi2GaAlO6", "space_group": "P2_1/c", "property": "a calculation that gave no result", "of": {"calculation": "a search for hops in a learned potential", "settings": {"ion": "O", "by": "interstitial"}}, "method": {"name": "a search for hops in a learned potential, for the crystal as relaxed in r²SCAN", "program": "UPET 0.3.1, and the DFT code"}, "notes": ["The remaining notes are on the crystal's structure and ground state.", "With spin–orbit coupling a gap in r²SCAN is usually too narrow, so it needn't be nearer the real one than the gap without."], "structure": {"cell": {"a": 5.373, "b": 5.473, "c": 9.345, "beta": 125.06}, "sites": [["Bi", "4e", 0.2438, 0.0435, 0.7502], ["Ga", "2a", 0, 0, 0], ["Al", "2d", 0.5, 0, 0.5], ["O", "4e", 0.1768, 0.2065, 0.4625], ["O", "4e", 0.2575, 0.7152, 0.4619], ["O", "4e", 0.3297, 0.0191, 0.2547]], "relaxed_in": "r²SCAN", "starting_structure": "a calculated one from the Alexandria database"}, "ground_state": {"method": "r²SCAN", "program": "dft", "energy_above_hull_meV_per_atom": 80, "magnetic_order": "none"}, "notes_on_the_results": {"notes": ["No barrier is given for interstitial O, since the search in the learned potential failed to reach the saddle of a hop that may decide the barrier, and a second search, in PET-OMat, gave no sound path either. So DFT had no sound path to calculate. The search ran in the learned potential PET-MAD, in a supercell of 80 atoms that repeats every 10.7 Å, with the crystal's lattice held. The interstitial and its saddles were then relaxed again in a cell of 320 atoms (15.3 Å), whose energies are given. The potential has no notion of charge. In PET-MAD the perfect supercell is slightly unstable: relaxed from small random shifts, its atoms end up to 0.19 Å from their sites, and its energy falls by 2.2 meV per atom, or 0.17 eV in all. The hops are those of the distorted supercell, with one of each kind standing for the rest. The interstitial can rest in several forms. Form A is at (0.14, 0.72, 0.00), with 1 Ga at 1.91 Å and 1 O at 1.43 Å. Form B, which is 0.18 eV lower, is at (0.58, 0.42, 0.19), with 1 Al at 1.85 Å and 1 O at 1.42 Å. Form C, which is 0.13 eV higher, is at (0.23, 0.34, 0.46), with 1 Ga at 1.90 Å and 1 O at 1.43 Å. Form D, which is 0.18 eV higher, is at (0.07, 0.21, 0.47), with 1 Ga at 1.90 Å and 1 O at 1.43 Å. Energies are counted from the interstitial's lowest form. The interstitial's lowest hop is one from form C to form D, of 0.79 Å, with its saddle at 1.28 eV (1.02 in the smaller cell). Of 40 candidate hops, 1 was followed to a saddle. Halfway along, and roughly relaxed by the potential in the smaller cell, 5 hops whose saddles weren't reached lie at 0.59 eV, 0.62 eV, 0.63 eV, 0.65 eV and 0.68 eV. The search broke down there, so that is no result. The search was then repeated with PET-OMat as the potential. As the potential relaxes them, without DFT, the hops that it followed to a saddle cross the crystal along a at 0.87 eV, which is at best an upper limit. That figure doesn't count as a value. Halfway along, and roughly relaxed by the potential in the smaller cell, 2 hops whose saddles weren't reached lie at 0.19 eV and 0.31 eV. The search broke down there, so that is no result. One of their bands had its highest image at 19.06 eV when given up, which is no result either. Every barrier, place, length and energy here, but the perfect crystal's, comes from structures that the learned potential relaxed and DFT didn't. Fixed settings of the search for hops, unless a run says otherwise: BFGS relaxes the defect's forms to 0.015 eV/Å or for 150 steps, whichever comes first. Each hop is first relaxed halfway along, in up to 5 of the roomiest ways past the atoms in between. Only hops that may bear on a barrier, and a few more, get a band, by one of those ways. Another way gets one only if its middle lies below that band's top, so a lower way can be missed. A band starts with 5 to 9 images between its ends, and has springs of 1 eV/Å² and the improved tangent. FIRE moves it to 0.3 eV/Å or for 25 steps, and then, with its top image climbing and looser limits for the others, to 0.04 eV/Å or for 80 steps. A band that passes a resting place is split there. A top image that hasn't settled is then moved on its own, by BFGS. A hop is given up if its ends relax to other places, if over 0.12 eV/Å is left on its top image, or if an atom jumps over 2.2 Å between images. In a larger cell BFGS relaxes each form and saddle to 0.01 eV/Å or for 110 steps, with a saddle kept from moving along its unstable mode, or along its band if none is found. It counts as lost there if its fastest atom's distance to one of its 4 nearest neighbours changes by over 0.3 Å. Any band still running 120 minutes into the search is stopped, and so is any relaxation at 180 minutes. Fixed settings of the denser bands in PET-MAD: up to 12 hops that still have no saddle, and may decide the easiest path or the barrier that was asked for, get such bands from two starts, and keep the lower. Those have 7 to 35 images between their ends, whatever number the run has set, and springs of 5 eV/Å². FIRE moves them whole for up to 250 steps, and only then do their top images climb, by BFGS. They are given up 220 minutes into the search, and in this potential the search's other two limits on time are 180 minutes longer than usual. Within one search, any second potential only recalculates the energies, with no atom moved, and its figures aren't given here.", "The remaining notes are on the crystal's structure and ground state.", "Without spin–orbit coupling, a wide gap in r²SCAN of an oxide of Bi is typically within about 10% of the measured edge of absorption."]}, "run_times": {"this_calculation": ["The learned potential PET-MAD, relaxations and nudged elastic bands for an interstitial's hops, then single points of the smaller cell in PET-OMat (81 atoms, at least 1 path, minima and saddles relaxed again with 321 atoms): 2.2 h on 16 vCPUs (AMD EPYC).", "The learned potential PET-OMat, relaxations and nudged elastic bands for an interstitial's hops, then single points of the smaller cell in PET-MAD (81 atoms, at least 10 paths, minima and saddles relaxed again with 321 atoms): 4.1 h on 16 vCPUs (AMD EPYC).", "Together these used 100 vCPU-hours."]}}